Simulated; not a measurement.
{"formula": "Lu2Ru2O7", "space_group": "Fd-3m", "property": "barrier to an ion's migration", "of": {"ion": "O", "charge": -2, "mechanism": "vacancy", "path": "the easiest"}, "method": {"name": "HSE06 in a supercell, on paths from nudged elastic bands in the learned potential PET-OMat", "program": "The DFT code, with UPET 0.3.1 and ASE 3.30 for the paths", "known_error": "In our tests on 21 barriers of charged defects in insulators, nearly all of them vacancies, HSE06 missed the measured one by 0.16 eV on average and was too low in 17, where r²SCAN missed by 0.13 eV; none of those tests was on a magnet."}, "notes": ["The barrier is the least energy, above the lowest form of one isolated vacancy, at which the hops that were found join into an endless path. The energy to make the vacancy, its binding to other defects, and zero-point motion are left out.", "The supercell has 88 atoms and repeats every 10.1 Å, with the crystal's lattice held. The vacancy is made by removing O²⁻, against a uniform background charge, so no polaron goes with it. The lattice is r²SCAN's, and HSE06's own could give another barrier. The potential has no notion of charge, so its own energies may be those of another charge.", "The potential's own figures and the size corrections come from structures that the learned potential PET-OMat relaxed and DFT didn't. The potential was trained on PBE, and has no notion of charge.", "Each energy has its own size correction, for the strain between the defect and its periodic copies, which the potential finds in a cell of 176 atoms. By a sum over point charges, the charge's interaction with its copies makes the barrier too high by about 0.4 eV divided by the static permittivity, which wasn't calculated.", "HSE06 samples the supercell's whole zone with a mesh of 4 k-points.", "PET-OMat takes no spins as input, and learned mostly from parallel ones.", "An element's sites are numbered in the order in which the structure lists them.", "The search follows a limited number of forms and hops, and can miss a lower path.", "Fixed settings of the search for hops, unless a run says otherwise: BFGS relaxes the defect's forms to 0.015 eV/Å or for 150 steps, whichever comes first. Each hop is first relaxed halfway along, in up to 5 of the roomiest ways past the atoms in between. Only hops that may bear on a barrier, and a few more, get a band, by one of those ways. Another way gets one only if its middle lies below that band's top, so a lower way can be missed. A band starts with 5 to 9 images between its ends, and has springs of 1 eV/Å² and the improved tangent. FIRE moves it to 0.3 eV/Å or for 25 steps, and then, with its top image climbing and looser limits for the others, to 0.04 eV/Å or for 80 steps. A band that passes a resting place is split there. A top image that hasn't settled is then moved on its own, by BFGS. A hop is given up if its ends relax to other places, if over 0.12 eV/Å is left on its top image, or if an atom jumps over 2.2 Å between images. In a larger cell BFGS relaxes each form and saddle to 0.01 eV/Å or for 110 steps, with a saddle kept from moving along its band. Any band still running 120 minutes into the search is stopped, and so is any relaxation at 180 minutes.", "Fixed settings of DFT's correction of a hop: it takes up to 10 quasi-Newton steps, which start from the potential's force constants and move no atom over 0.2 Å. They end once the next is predicted to change the energy by under 0.02 eV, or 0.06 after the last that is allowed, and that change is added. A saddle whose first forces reach 0.15 eV/Å (rms) is also tested by a step off it, if any step is left. HSE06 takes its own such steps after the semilocal functional's, from that one's geometry and force constants wherever it has settled the cell.", "The remaining notes are on the crystal's structure and ground state.", "r²SCAN can choose the wrong magnetic order, or give one to a crystal that really has none."], "caution": "The crystal's structure or ground state is in some doubt; see the notes after the results.", "values": {"barrier_eV": 0.68, "path_crosses_the_crystal": "in all three directions", "hops_calculated_in_DFT": [{"between": "O2 and O2", "length_Å": 2.56, "saddle_above_the_lowest_form_eV": 0.68}], "neighbours_of_the_moving_ion": {"at_the_limiting_saddle": "1 Ru at 1.78 Å and 1 Lu at 2.15 Å", "nearest_other_atom_there": "O at 2.64 Å", "nearest_Ru_there_had_they_not_moved": "1.69 Å", "nearest_Ru_when_it_is_on_its_lattice_site": "2 at 1.99 Å"}, "size_correction_in_the_barrier_eV": -0.04, "by_the_learned_potential_alone": {"barrier_eV": 0.77, "energies_along_the_limiting_hop_without_size_correction_eV": [0.0, 0.19, 0.62, 0.81, 0.69, 0.26, 0.01], "limiting_hop_bows_by_Å": 0.1}}, "structure": {"origin_choice": 2, "cell": {"a": 10.051}, "sites": [["Lu", "16c", 0, 0, 0], ["Ru", "16d", 0.5, 0.5, 0.5], ["O", "8a", 0.125, 0.125, 0.125], ["O", "48f", 0.4111, 0.125, 0.125]], "relaxed_in": "r²SCAN", "starting_structure": "a calculated one from the Materials Project"}, "ground_state": {"method": "r²SCAN", "program": "dft", "energy_above_hull_meV_per_atom": 0, "magnetic_order": "antiferromagnetic", "kind_of_order_is_decided_in_this_method": false}, "notes_on_the_results": {"notes": ["As the potential relaxes it, without DFT, the vacancy is lowest at O2. It is 1.69 eV higher at O1.", "For comparison, r²SCAN by the DFT code puts the limiting saddle 0.74 eV above the same form of the vacancy, with the same correction for the cell's size, where HSE06 has 0.68.", "The supercell's net moment is 0.0 μB with the vacancy at rest, and 0.0 at the saddle. Each was started from one pattern of spins, and other states of the spins or orbitals, which weren't searched, could shift the barrier.", "On the vacancy as r²SCAN had relaxed it, HSE06 found forces of 0.30 eV/Å (rms), and took 3 steps, which moved atoms by up to 0.04 Å. On the saddle as r²SCAN had relaxed it, HSE06 found forces of 0.27 eV/Å (rms), and took 2 steps, which moved atoms by up to 0.04 Å.", "Of 4 candidate hops, the potential has a finished band for 2. With no correction for the cell's size, it has the limiting hop's top at 0.81 eV. The lowest hop that this calculation left to the potential is one from O2 to O2, of 3.04 Å along ⟨110⟩, with its top at 0.62 eV. Those with no finished band include one from O2 to O1, of 2.88 Å along ⟨100⟩, whose roughly relaxed middle lies at 2.40 eV.", "In the supercell the potential has 0.81 eV for the saddle that limits its own easiest path, and on the same structures, with no atom moved, a second potential, MACE-MPA-0, has 0.87 eV.", "The remaining notes are on the crystal's structure and ground state.", "The magnetic order is undecided, since the states that were compared may fill their orbitals differently.", "In its magnetic order, a distortion shifts atoms by up to 0.02 Å, which is averaged out in the structure that is given.", "Without a U, the gap in r²SCAN of a compound with moments on an open d shell can be several times too narrow.", "The ground state leaves out spin–orbit coupling, which is strong on Ru, and can change or remove the moments, and with them the order and any gap."]}, "run_times": {"this_property": ["PBEsol+U single point, 2 runs (44 atoms, 4 k-points, spin-polarised): 22 to 26 s each on 4 vCPUs (AMD EPYC).", "PBEsol+U search for the lowest filling of the orbitals (44 atoms, 4 k-points, spin-polarised, light settings): 91 s on 16 vCPUs (AMD EPYC).", "HSE06 single point, 2 runs (44 atoms, 4 k-points, spin-polarised): 4.2 to 4.8 min each on 16 vCPUs (AMD EPYC).", "HSE06 single point, 8 runs (87 atoms, 4 k-points, spin-polarised, charged cell): 60 to 85 min each on 32 vCPUs (AMD EPYC), summing to 9.7 h.", "r²SCAN single point (44 atoms, 4 k-points, spin-polarised): 20 s on 4 vCPUs (AMD EPYC).", "r²SCAN single point, 7 runs (87 atoms, 4 k-points, spin-polarised, charged cell): 28 to 59 s each on 16 vCPUs (AMD EPYC), summing to 5.3 min.", "The learned potential PET-OMat, relaxations and nudged elastic bands for a vacancy's hops, then single points of the smaller cell in MACE-MPA-0 (87 atoms, at least 2 paths, minima and saddles relaxed again with 175 atoms): 4.2 min on 16 vCPUs (AMD EPYC).", "The learned potential PET-OMat, finite-difference Hessian to precondition DFT's steps, 2 runs (87 atoms): 58 to 80 s each on 4 vCPUs (AMD EPYC).", "Together these used 316 vCPU-hours."]}}